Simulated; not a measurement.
{"formula": "Pr3Ga3Ge2O10S3", "space_group": "P-62c", "property": "the band gap in LAK, TASK, mTASK or HLE17, semilocal stand-ins for a hybrid", "method": {"name": "a meta-GGA made for gaps, starting from the crystal as relaxed in r²SCAN", "program": "VASP 6.6.1", "settings": {"functional": "HLE17"}, "run_in": "HLE17", "in_general": "Each meta-GGA is self-consistent on the ground state's structure and magnetic order, without spin–orbit coupling. Against measured gaps, our mean signed errors for s–p semiconductors and for insulators over 4.5 eV were: TASK +0.1 and −0.5 eV, mTASK +0.4 and +0.5, LAK −0.2 and −2.4, HLE17 −0.3 and −1.7, and r²SCAN −0.6 and −2.5. All were low for oxides with empty d shells, and TASK averaged −0.7 in oxides and fluorides. VASP gives the levels, and our own scripts find the band edges. Any check in GPAW calls Libxc through a wrapper of our own for LAK and HLE17, and makes some of its PAW files afresh.", "caveats": ["HLE17's authors scaled its exchange and correlation empirically, partly to match semiconductors' measured band gaps, and this crystal may have been among those used.", "The starting structure is from Yan et al., Dalton Transactions, 2025, doi:10.1039/d5dt01100k, with one misprinted coordinate corrected.", "Our PAW files hold the 4f electrons of Pr in the core, as those of a trivalent ion, so its 4f moments and levels are left out unless a method treats that shell by name."]}, "structure": {"cell": {"a": 10.102, "c": 7.416}, "sites": [["Pr", "6h", 0.0299, 0.3851, 0.25], ["Ga", "6g", 0.8103, 0, 0], ["Ge", "4f", "1/3", "2/3", 0.008], ["O", "2c", "1/3", "2/3", 0.25], ["O", "6g", 0.177, 0, 0], ["O", "12i", 0.1599, 0.5043, 0.536], ["S", "6h", 0.0183, 0.6925, 0.25]], "relaxed_in": "r²SCAN", "starting_structure": "a measured one, from a paper's table"}, "values": {"band_gap_in_HLE17_in_eV": 3.8, "excess_of_the_least_direct_gap_over_the_band_gap_in_HLE17_in_eV": null}, "notes_on_the_results": {"notes": ["Band gap in HLE17, by VASP, on the structure that r²SCAN gave: 3.80 eV. Whether it is direct is left open, since the calculated cell is nearly 2 copies of a smaller one, whose bands it folds together.", "Band gap in r²SCAN itself, by our DFT code in the ground state: 3.73 eV."]}, "run_times": {"this_calculation": ["VASP, HLE17 ground state and band-edge search (42 atoms, 3×3×3 k-mesh): 44 min on 16 vCPUs (AMD EPYC)."]}}